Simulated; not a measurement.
{"formula": "MoSBr", "space_group": "F-43m", "property": "phonon spectrum", "method": {"name": "harmonic phonons by finite displacements in r²SCAN", "program": "The DFT code for the forces and phonopy 4.13 for the interpolation, with our own scripts for the force constants and sums", "known_error": "In our tests of r²SCAN on insulators without moments, the highest optical frequency at Γ, without any longitudinal shift, was typically 1.3% from the measured one (91 crystals) and the entropy at 298 K 1.2% (62), with nine in ten within about 6 and 4%, but one soft polar mode was 30% too low."}, "notes": ["The force constants are from frozen waves at 3 distinct wavevectors, on a superlattice that is at least 14 Å across.", "The LO–TO splitting is from Born charges and ε∞ found by perturbation theory with r²SCAN.", "The optical frequencies at Γ are without the shift of the longitudinal modes.", "The sums over the modes are given whether or not the crystal survives to each temperature, and leave out anharmonicity and thermal expansion.", "An instability between the calculated wavevectors could be missed, as could a weak one to a uniform strain.", "The Debye temperature is that of a Debye spectrum with the same mean frequency, and can lie far from the usual one, which rests on the sound waves.", "The dispersion's lines are in the reciprocal axes of the conventional cell, and run from Γ up to the wave that doubles the primitive cell. A point with * is interpolated, which is least sure for the lowest branches, and can make a real mode imaginary. At ζ = 0 the longitudinal modes have their shift for that direction."], "structure": {"cell": {"a": 10.027}, "sites": [["Mo", "16e", 0.0976, 0.0976, 0.0976], ["S", "16e", 0.8689, 0.8689, 0.8689], ["Br", "16e", 0.3718, 0.3718, 0.3718]], "relaxed_in": "r²SCAN", "starting_structure": "a calculated one from the Materials Project"}, "values": {"has_imaginary_modes": false, "highest_frequency_cm-1": 473, "optical_frequencies_at_gamma_cm-1": [109, 109, 109, 129, 129, 129, 134, 134, 134, 142, 142, 161, 161, 161, 178, 209, 209, 237, 237, 237, 272, 336, 336, 336, 365, 365, 365, 374, 374, 446, 466, 466, 466], "highest_longitudinal_frequency_at_gamma_cm-1": 467, "frequencies_at_zone_boundary_cm-1": {"L": [56, 56, 92, 92, 94, 99, 133, 133, 139, 140, 140, 140, 145, 145, 152, 160, 160, 172, 212, 212, 233, 233, 243, 263, 330, 330, 333, 363, 370, 370, 377, 377, 438, 462, 462, 473], "X": [76, 76, 87, 87, 107, 120, 122, 126, 126, 127, 144, 146, 148, 148, 156, 162, 162, 167, 203, 222, 231, 231, 242, 261, 328, 328, 335, 368, 370, 370, 371, 382, 436, 463, 463, 471]}, "dispersion_cm-1": {"(ζ, 0, 0)": {"ζ = 0": [0, 0, 0, 109, 109, 109, 129, 129, 129, 134, 134, 135, 142, 142, 161, 161, 166, 178, 209, 209, 237, 237, 239, 272, 335, 335, 336, 365, 365, 365, 374, 374, 446, 466, 466, 467], "ζ = 1/2*": [45, 45, 66, 100, 100, 116, 127, 127, 127, 133, 143, 144, 146, 146, 159, 159, 159, 173, 206, 215, 234, 234, 241, 267, 331, 331, 335, 366, 368, 368, 373, 378, 441, 465, 465, 470], "ζ = 1": [76, 76, 87, 87, 107, 120, 122, 126, 126, 127, 144, 146, 148, 148, 156, 162, 162, 167, 203, 222, 231, 231, 242, 261, 328, 328, 335, 368, 370, 370, 371, 382, 436, 463, 463, 471]}, "(ζ, ζ, 0)": {"ζ = 0": [0, 0, 0, 109, 109, 109, 129, 129, 129, 134, 134, 135, 142, 142, 161, 161, 166, 178, 209, 209, 237, 237, 239, 272, 335, 335, 336, 365, 365, 365, 374, 374, 446, 466, 466, 467], "ζ = 1/2*": [55, 64, 85, 90, 102, 108, 119, 127, 136, 140, 142, 147, 148, 148, 153, 155, 161, 171, 212, 212, 233, 236, 239, 263, 330, 330, 334, 365, 368, 371, 376, 377, 438, 462, 464, 472], "ζ = 1": [76, 76, 87, 87, 107, 120, 122, 126, 126, 127, 144, 146, 148, 148, 156, 162, 162, 167, 203, 222, 231, 231, 242, 261, 328, 328, 335, 368, 370, 370, 371, 382, 436, 463, 463, 471]}, "(ζ, ζ, ζ)": {"ζ = 0": [0, 0, 0, 109, 109, 109, 129, 129, 129, 134, 134, 135, 142, 142, 161, 161, 166, 178, 209, 209, 237, 237, 239, 272, 335, 335, 336, 365, 365, 365, 374, 374, 446, 466, 466, 467], "ζ = 1/4*": [35, 35, 63, 100, 104, 104, 129, 129, 136, 139, 139, 140, 144, 144, 159, 159, 160, 175, 210, 210, 235, 235, 240, 268, 333, 333, 334, 364, 368, 368, 375, 375, 442, 464, 464, 470], "ζ = 1/2": [56, 56, 92, 92, 94, 99, 133, 133, 139, 140, 140, 140, 145, 145, 152, 160, 160, 172, 212, 212, 233, 233, 243, 263, 330, 330, 333, 363, 370, 370, 377, 377, 438, 462, 462, 473]}}, "density_of_states": {"bin_width_cm-1": 25, "percent_of_modes": [0, 1, 4, 7, 7, 19, 12, 0, 6, 8, 3, 0, 0, 8, 10, 4, 0, 3, 8]}, "mean_frequency_cm-1": 231, "mean_frequency_by_element_cm-1": {"Mo": 235, "S": 325, "Br": 134}, "debye_temperature_of_the_mean_frequency_K": 444, "widest_gap_cm-1": 56, "branch_groups": [{"branches": 18, "range_cm-1": [0, 178], "kinetic_energy_percent": {"Br": 65, "Mo": 23, "S": 11}}, {"branches": 2, "range_cm-1": [203, 222], "kinetic_energy_percent": {"Mo": 51, "S": 45}}, {"branches": 3, "range_cm-1": [231, 243], "kinetic_energy_percent": {"Mo": 83, "S": 14}}, {"branches": 1, "range_cm-1": [260, 272], "kinetic_energy_percent": {"Mo": 87, "S": 12}}, {"branches": 3, "range_cm-1": [328, 336], "kinetic_energy_percent": {"S": 84, "Mo": 16}}, {"branches": 5, "range_cm-1": [363, 382], "kinetic_energy_percent": {"S": 57, "Mo": 43}}, {"branches": 1, "range_cm-1": [436, 446], "kinetic_energy_percent": {"S": 88, "Mo": 12}}, {"branches": 3, "range_cm-1": [462, 473], "kinetic_energy_percent": {"S": 76, "Mo": 24}}], "zero_point_energy_meV_per_atom": 43.0, "vibrational_free_energy_meV_per_atom": {"50 K": 43, "100 K": 40, "200 K": 25, "298 K": 1, "600 K": -114, "1000 K": -324}, "vibrational_entropy_J_per_K_mol_atoms": {"50 K": 2.3, "100 K": 8.3, "200 K": 19.4, "298 K": 27.8, "600 K": 44.0, "1000 K": 56.5}, "isochoric_heat_capacity_J_per_K_mol_atoms": {"50 K": 5.2, "100 K": 12.3, "200 K": 19.4, "298 K": 22.0, "600 K": 24.1, "1000 K": 24.6}, "isochoric_specific_heat_at_298_K_J_per_g_K": 0.318, "mean_on_site_force_constant_N_per_m": {"Mo": 389, "S": 226, "Br": 90}, "rms_displacement_along_one_axis_at_298_K_Å": {"Mo": 0.07, "S": 0.083, "Br": 0.086}, "rms_displacement_along_one_axis_at_0_K_Å": {"Mo": 0.033, "S": 0.046, "Br": 0.042}}, "ground_state": {"method": "r²SCAN", "program": "dft", "energy_above_hull_meV_per_atom": 0, "magnetic_order": "none"}, "notes_on_the_results": {"notes": ["The zone's boundary is listed only where a wave doubles the cell. The softest mode there has 47% of its kinetic energy on Mo, 36% on Br and 17% on S, and moves the atoms mostly across the wavevector.", "The remaining notes are on the crystal's structure and ground state.", "At its size, the gap in r²SCAN is typically 20 to 40% too narrow, by our tests, and can be under half the real one."]}, "run_times": {"this_property": ["r²SCAN single point (12 atoms, 128 k-points): 13 s on 4 vCPUs (AMD EPYC).", "r²SCAN single point, 21 runs: from 9 s (12 atoms, 128 k-points) to 28 s (24 atoms, 64 k-points) on 16 vCPUs (AMD EPYC), summing to 7.0 min.", "r²SCAN DFPT permittivity and Born charges with their ground state (12 atoms, 5×5×5 k-mesh, further k-points of its own for the field's response): 16 s on 16 vCPUs (AMD EPYC).", "phonopy, phonon spectrum and thermal properties from given force constants (12 atoms): 2 s on 4 vCPUs (AMD EPYC).", "phonopy, phonon density of states from given force constants (12 atoms): 2 s on 4 vCPUs (AMD EPYC).", "phonopy, phonon dispersion from given force constants (12 atoms): 2 s on 4 vCPUs (AMD EPYC).", "Together these used 1.9 vCPU-hours."]}}